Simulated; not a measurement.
{"formula": "YPd3Zn2", "space_group": "P6/mmm", "property": "optical response and colour of a metal", "method": {"name": "r²SCAN", "program": "dft", "known_error": "In our tests on 21 metals, its reflectance near 633 nm missed the measured one by 4 percentage points in the median, but by 19 to 28 in copper, TiN and AuAl₂, and in an earlier test by 38 in VN."}, "notes": ["The spectrum is that of independent particles, without local fields or spin–orbit coupling. The free electrons' damping isn't calculated, but taken as 0.1 eV. The transitions between bands are smeared by 0.1 eV, and their lifetimes, which would smooth peaks and dips, are left out.", "A reflectance is a flat surface's at normal incidence, and the colour is that of its mirror reflection in daylight. They and ε are means over polarisations. The film is free-standing and has that mean ε, and the sunlight is AM1.5G. The sphere is far smaller than the wavelength, and a value for a range is a mean over photon energy. The dip is the lowest clear local minimum from 390 to 750 nm, and its place is only rough.", "The lowest plasmon is taken as the first energy at which ε₁ rises through zero with an ε₂ under 2, or under 5 if that zero is sharp. The strongest peak of energy loss can lie far higher."], "values": {"unscreened_plasma_energy_of_free_electrons_eV": 4.98, "least_unscreened_plasma_energy_over_polarisations_eV": 3.67, "polarisation_of_plasmon_and_onset": "along c", "lowest_plasmon_eV": 7.82, "interband_onset_eV": null, "reflectance_percent": {"450 nm": 61, "550 nm": 61, "633 nm": 58, "650 nm": 59}, "permittivity_at_633_nm": {"ε1": -4.6, "ε2": 17}, "dip_in_reflectance": {"wavelength_nm": 620, "reflectance_percent": 58}, "interband_ε2": {"0.5 eV": 84, "0.75 eV": 35, "1 eV": 34, "1.25 eV": 26, "1.5 eV": 21, "2 eV": 17, "3 eV": 6.9, "5 eV": 5.3}, "plasmonic_quality_−ε1/ε2_at_633_nm": 0.28, "colour_CIELAB": {"L*": 82, "a*": -2, "b*": 0, "C*": 2}, "sunlight_absorbed_by_an_opaque_piece_percent": 34, "daylight_through_a_10_nm_film_percent": 26, "width_of_hyperbolic_range_eV": 0.0, "absorption_of_a_small_sphere_in_water_um2_per_um3": {"400 to 700 nm": 22, "700 to 1350 nm": 4.2}, "mean_interband_ε2_from_800_to_2500_nm": 35}, "structure": {"cell": {"a": 5.494, "c": 3.963}, "sites": [["Y", "1a", 0, 0, 0], ["Pd", "3g", 0.5, 0, 0.5], ["Zn", "2c", "1/3", "2/3", 0]], "relaxed_in": "r²SCAN", "starting_structure": "a calculated one from the Alexandria database"}, "ground_state": {"method": "r²SCAN", "program": "dft", "energy_above_hull_meV_per_atom": 62, "magnetic_order": "none"}, "notes_on_the_results": {"notes": ["The free electrons' plasma energy is 4.98 eV (3.7 across c and 6.9 along c). The plasmon is given for light polarised along c, where the crystal conducts best. That polarisation's ε₁ first rises through zero at 3.66 eV, but with an ε₂ of 6.2 that is too damped to count as a plasmon. The lowest zero that is sharp, or has little loss, is the plasmon at 7.82 eV. By axis, the lowest plasmons are: none under 8 eV (a zero at 0.80 eV is too damped) across c and 7.82 eV (a zero at 3.66 eV is too damped) along c.", "Up to 8 eV, the mean ε₂ of the transitions between bands has a local peak of 8.9 at 3.6 eV. For light polarised along c, the ε₂ of the transitions between bands is already over 1 at 0.3 eV, the lowest energy that is looked at, so no onset is given. A clear window, in which it stays under 1 just above the plasmon, is looked for only where the plasmon lies under 5 eV.", "At 633 nm, depending on the polarisation, it reflects 56% across c and 62% along c, a contrast of 5 points by the unrounded values.", "Between 0.5 and 5 eV, a small sphere of it in water absorbs with its most prominent peak at 3.15 eV, where its cross-section for each volume is 50 μm² per μm³ and ε is −3.9 + 5.3i for the polarisation that absorbs most. By 5 eV that cross-section has risen further, to 88. The sphere's plasmon needs ε₁ near −3.5 and a small ε₂.", "From 6.56 eV to 7.81 eV, ε₁ is negative for one polarisation and positive for another, and that is the widest of several such stretches. But to count as hyperbolic it has to be larger in size than ε₂ in both, and no such range is 0.05 eV wide. Within that stretch it comes nearest at 7.65 eV, where ε is 0.71 + 3.2i across c and −0.37 + 1.6i along c.", "The remaining notes are on the crystal's structure and ground state.", "Another structure of this formula, one from Alexandria in space group P6_3/mmc, lies 48 meV per atom below the crystal."]}, "run_times": {"this_property": ["r²SCAN single point with independent-particle optics (6 atoms, 704 k-points, 99 bands, k·p interpolation between the k-points): 1.7 min on 4 vCPUs (Intel Xeon)."]}}